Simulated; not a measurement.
{"formula": "Ti7In5", "space_group": "C2/m", "property": "electric field gradients and quadrupole couplings", "method": {"name": "r²SCAN", "program": "dft", "known_error": "In our tests on 74 crystals, none a known magnet or with a U, 83 quadrupole couplings lay typically 10% from the measured ones, but small ones can be far off, and in four salts with nearly degenerate d orbitals Fe's Mössbauer splittings were mostly 1.6 to 3 times too large."}, "notes": ["The gradients are for atoms at rest. Vzz is the tensor's principal value of largest size. A coupling is the size of eQVzz/h, for the isotope's tabulated quadrupole moment Q (Stone, IAEA, INDC(NDS)-0833, 2021). A site's number counts its element's sites in the structure's order.", "Spin–orbit coupling is left out, which can move the gradients at and beside In. In our tests it moved some heavy elements' by next to nothing, and Bi's in Bi₂Se₃ by over half.", "The gradients are those of the magnetic state, whose order, uneven filling of the orbitals or slight distortion can give a site a gradient or an asymmetry that the structure's symmetry forbids. Where it makes a site's atoms differ, the largest is given. An NQR line leaves out the hyperfine field of that order, which would split it.", "The remaining notes are on the crystal's structure and ground state.", "r²SCAN can give a metal moments that are too large, or that the real one lacks, and can choose the wrong order."], "caution": "Some of these results are doubtful; see the notes after them.", "values": {"sites": {"Ti1": {"Vzz_1e21_V_per_m2": -2.89, "asymmetry": 0.77, "isotope": "49Ti", "quadrupole_coupling_size_MHz": 17.3, "highest_NQR_line_MHz": 3.46}, "Ti2": {"Vzz_1e21_V_per_m2": -3.39, "asymmetry": 0.53, "isotope": "49Ti", "quadrupole_coupling_size_MHz": 20.3, "highest_NQR_line_MHz": 4.22}, "Ti3": {"Vzz_1e21_V_per_m2": -2.36, "asymmetry": 0.76, "isotope": "49Ti", "quadrupole_coupling_size_MHz": 14.1, "highest_NQR_line_MHz": 2.84}, "Ti4": {"Vzz_1e21_V_per_m2": 1.83, "asymmetry": 0.42, "isotope": "49Ti", "quadrupole_coupling_size_MHz": 10.9, "highest_NQR_line_MHz": 2.3}, "In1": {"Vzz_1e21_V_per_m2": 14.7, "asymmetry": 0.27, "Vzz_axis": "towards a neighbouring In", "isotope": "115In", "quadrupole_coupling_size_MHz": 275, "highest_NQR_line_MHz": 45.5}, "In2": {"Vzz_1e21_V_per_m2": 9.89, "asymmetry": 0.38, "Vzz_axis": "at 39° to its shortest bond (to Ti)", "isotope": "115In", "quadrupole_coupling_size_MHz": 185, "highest_NQR_line_MHz": 30.4}, "In3": {"Vzz_1e21_V_per_m2": -3.32, "asymmetry": 0.37, "Vzz_axis": "at 82° to its shortest bond (to Ti)", "isotope": "115In", "quadrupole_coupling_size_MHz": 61.9, "highest_NQR_line_MHz": 10.2}}}, "structure": {"cell": {"a": 13.224, "b": 4.041, "c": 9.744, "beta": 117.65}, "sites": [["Ti", "2a", 0, 0, 0], ["Ti", "4i", 0.0807, 0, 0.7389], ["Ti", "4i", 0.1592, 0, 0.4829], ["Ti", "4i", 0.4147, 0, 0.7509], ["In", "2d", 0, 0.5, 0.5], ["In", "4i", 0.2494, 0, 0.264], ["In", "4i", 0.3417, 0, 0.0093]], "relaxed_in": "r²SCAN", "starting_structure": "a calculated one from the Alexandria database"}, "ground_state": {"method": "r²SCAN", "program": "dft", "energy_above_hull_meV_per_atom": 97, "magnetic_order": "antiferromagnetic", "kind_of_order_is_decided_in_this_method": false}, "notes_on_the_results": {"notes": ["By Löwdin's projections, In1's p orbital along the axis of Vzz holds 0.73 electrons, and the two across it 0.98 each on average; In2's p orbital along the axis of Vzz holds 0.75 electrons, and the two across it 0.89 each on average; In3's p orbital along the axis of Vzz holds 0.85 electrons, and the two across it 0.79 each on average. These counts move charge from anions to cations, so they compare only between sites with like neighbours, and to about 0.03 electron. In our tests such counts followed large changes of a gradient, but not always those of about 10%.", "At Ti1, Ti2, Ti3 and Ti4, a coarser mesh of k-points may change the gradient by up to a quarter, or by 0.04 × 10²¹ V/m² where it is small.", "The remaining notes are on the crystal's structure and ground state.", "The magnetic order is undecided, since the lowest states are too close to rank with confidence."]}, "run_times": {"this_property": ["r²SCAN single point with electric field gradients, 2 runs (24 atoms, spin-polarised): 2.8 min (441 k-points) and 3.0 min (225 k-points) on 16 vCPUs.", "r²SCAN single point (24 atoms, 288 k-points, spin-polarised): 3.0 min on 16 vCPUs (AMD EPYC).", "Together these used 2.3 vCPU-hours."]}}